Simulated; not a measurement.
{"formula": "Cu2Au8Al3", "space_group": "Cmmm", "property": "electric field gradients and quadrupole couplings", "method": {"name": "r²SCAN", "program": "dft", "known_error": "These runs use's own PAW data, which differ from the ground state's."}, "notes": ["The gradients are for atoms at rest. Vzz is the tensor's principal value of largest size. A coupling is the size of eQVzz/h, for the isotope's tabulated quadrupole moment Q (Stone, IAEA, INDC(NDS)-0833, 2021). A site's number counts its element's sites in the structure's order.", "Spin–orbit coupling is left out, which can move the gradients at and beside Au. In our tests it moved some heavy elements' by next to nothing, and Bi's in Bi₂Se₃ by over half."], "caution": "Some of these results are doubtful; see the notes after them.", "structure": {"cell": {"a": 7.878, "b": 12.757, "c": 4.429}, "sites": [["Cu", "4i", 0, 0.2298, 0], ["Au", "4j", 0, 0.1165, 0.5], ["Au", "4j", 0, 0.3416, 0.5], ["Au", "8p", 0.222, 0.3833, 0], ["Al", "2a", 0, 0, 0], ["Al", "4h", 0.2927, 0, 0.5]], "relaxed_in": "r²SCAN", "starting_structure": "a calculated one from the Alexandria database"}, "values": {"sites": {"Cu": {"Vzz_1e21_V_per_m2": 1.28, "asymmetry": 0.06, "isotope": "63Cu", "quadrupole_coupling_size_MHz": 6.79, "highest_NQR_line_MHz": 3.4}, "Au1": {"Vzz_1e21_V_per_m2": 15.2, "asymmetry": 0.27, "Vzz_axis": "along a", "isotope": "197Au", "quadrupole_coupling_size_MHz": 201, "highest_NQR_line_MHz": 102}, "Au2": {"Vzz_1e21_V_per_m2": 11.5, "asymmetry": 0.95, "Vzz_axis": "along a", "isotope": "197Au", "quadrupole_coupling_size_MHz": 152, "highest_NQR_line_MHz": 86.3}, "Au3": {"Vzz_1e21_V_per_m2": -7.35, "asymmetry": 0.8, "Vzz_axis": "towards a neighbouring Al", "isotope": "197Au", "quadrupole_coupling_size_MHz": 97.2, "highest_NQR_line_MHz": 53.5}, "Al1": {"Vzz_1e21_V_per_m2": 0.37, "asymmetry": 0.95, "isotope": "27Al", "quadrupole_coupling_size_MHz": 1.29, "highest_NQR_line_MHz": 0.345}, "Al2": {"Vzz_1e21_V_per_m2": 1.25, "asymmetry": 0.98, "isotope": "27Al", "quadrupole_coupling_size_MHz": 4.43, "highest_NQR_line_MHz": 1.18}}}, "ground_state": {"method": "r²SCAN", "program": "dft", "energy_above_hull_meV_per_atom": 69, "magnetic_order": "none"}, "notes_on_the_results": {"notes": ["At Au2, a coarser mesh of k-points changes the gradient by 6%.", "At Au3, a coarser mesh of k-points changes the gradient by 7%.", "By Löwdin's projections in the DFT code, Au1's d orbitals hold 9.66 electrons, and dxy + dx²−y² − (dxz + dyz)/2 − dz² is −0.01, with z along the axis of Vzz; Au2's d orbitals hold 9.68 electrons, and dxy + dx²−y² − (dxz + dyz)/2 − dz² is −0.02, with z along the axis of Vzz; Au3's d orbitals hold 9.69 electrons, and dxy + dx²−y² − (dxz + dyz)/2 − dz² is +0.02, with z along the axis of Vzz. These counts move charge from anions to cations, so they compare only between sites with like neighbours, and to about 0.03 electron. A positive imbalance makes Vzz more positive, but uneven p orbitals, which aren't counted, often outweigh it.", "The gradient at Au1, Au2 and Au3 is less sure than the known error says. Those of linear gold(I) were 11 to 38% too small, and those of square-planar gold(III) up to 1.9 mm/s off, most of all where the measured one is near zero.", "At Cu, Al1 and Al2, a coarser mesh of k-points may change the gradient by up to a quarter, or by 0.04 × 10²¹ V/m² where it is small.", "Where the asymmetry is near 1, Vzz's sign and axis say little."]}, "run_times": {"this_property": ["r²SCAN single point with electric field gradients (13 atoms, 840 k-points): 54 s on 4 vCPUs (Intel Xeon).", "r²SCAN single point with electric field gradients on a coarser k-mesh as a check (13 atoms, 384 k-points): 34 s on 4 vCPUs (Intel Xeon).", "r²SCAN single point (13 atoms, 384 k-points): 31 s on 16 vCPUs (Intel Xeon).", "Together these used 14 vCPU-minutes."]}}